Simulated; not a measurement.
{"formula": "KSbBrF3", "space_group": "P-1", "property": "orbital make-up of the electronic states", "method": {"name": "r²SCAN, with Löwdin's projections of the states", "program": "our DFT code", "known_error": "In our tests on 61 crystals, our DFT code and VASP agreed within 0.05 eV on a centre and 1 point on a share nine times in ten, but another choice of orbitals often changes a share by 10 to 60% of itself, and typically moves a centre by 0.1 eV, or by 0.3 for an early metal's d and 0.7 for a metal's p."}, "notes": ["Our DFT code projects the states on free atoms' orbitals, made orthogonal by Löwdin's method, and our own script averages over energy, so counts and shares are approximate.", "A shell's centre is the mean energy of the middle 80% of its filled states, over all its element's atoms, and its marks are the means around their 10% and 90% points. Its count includes its share of the bonds, so a formally empty shell has one too.", "What a shell has below the lowest energy that is counted, as in the 2s bands of N, O and F, is left out, so its count can be short.", "Energies are from the valence-band top, and states are counted down to −12 eV, or −17 for K 3p and Sb 5s. A shell may have gaps between its marks, so its centre is a mean and needn't be a level. Weight in a distant band can pull a mark far out, and the centre too.", "The shares of the highest filled and the lowest empty state are means over any states that are degenerate with them. Those within 0.3 eV can differ, since a flatter band nearby can outweigh that state.", "The rest of the states lies in shells that aren't named, such as most elements' outer s, or in no orbital, as between the atoms. Most metals' empty p shells aren't projected on, so their neighbours' counts and shares take in part of that weight.", "These states are calculated without spin–orbit coupling, which would split Br 4p and Sb 5p.", "The remaining notes are on the crystal's structure and ground state.", "The gap of a halide in r²SCAN is typically 25 to 35% too narrow, by our tests."], "values": {"filled_shells": {"K 3p": {"electrons_per_atom": 6.0, "centre_eV": -11.64, "lower_mark_eV": -11.7, "upper_mark_eV": -11.6}, "Sb 5s": {"electrons_per_atom": 1.7, "centre_eV": -6.16, "lower_mark_eV": -9.0, "upper_mark_eV": -0.3}, "Sb 5p": {"electrons_per_atom": 1.3, "centre_eV": -4.09, "lower_mark_eV": -5.6, "upper_mark_eV": -0.8}, "Br 4p": {"electrons_per_atom": 5.6, "centre_eV": -0.91, "lower_mark_eV": -2.5, "upper_mark_eV": -0.2}, "F 2p": {"electrons_per_atom": 5.6, "centre_eV": -4.11, "lower_mark_eV": -6.1, "upper_mark_eV": -3.0}}, "shares_within_0.3_eV_of_the_valence_band_top_percent": {"Br 4p": 72, "Sb 5s": 13, "F 2p": 8, "Sb 5p": 5, "the rest": 1}, "shares_within_0.3_eV_of_the_conduction_band_bottom_percent": {"Sb 5p": 62, "F 2p": 10, "Br 4p": 4, "the rest": 24}, "shares_of_the_highest_filled_state_percent": {"Br 4p": 67, "Sb 5s": 16, "F 2p": 10, "Sb 5p": 6, "the rest": 1}, "shares_of_the_lowest_empty_state_percent": {"Sb 5p": 58, "F 2p": 10, "Br 4p": 1, "the rest": 30}}, "structure": {"cell": {"a": 4.372, "b": 7.451, "c": 8.77, "alpha": 109.24, "beta": 100.47, "gamma": 104.58}, "sites": [["K", "2i", 0.0204, 0.1964, 0.3579], ["Sb", "2i", 0.3037, 0.6686, 0.2112], ["Br", "2i", 0.4344, 0.2688, 0.0791], ["F", "2i", 0.2144, 0.2456, 0.6896], ["F", "2i", 0.2961, 0.6219, 0.421], ["F", "2i", 0.3999, 0.9618, 0.3206]], "relaxed_in": "r²SCAN", "starting_structure": "a calculated one from the Open Quantum Materials Database"}, "ground_state": {"method": "r²SCAN", "program": "our DFT code", "energy_above_hull_meV_per_atom": 0, "magnetic_order": "none"}, "notes_on_the_results": {"notes": ["The highest energy at which K 3p holds most of the states is −11.56 eV, and the next band begins 2.40 eV above that."]}, "run_times": {"this_property": ["Our DFT code, r²SCAN single point with density of states (12 atoms, 96 k-points, 882-point k-mesh for the density of states): 36 s on 16 vCPUs (AMD EPYC)."]}}